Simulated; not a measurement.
{"formula": "La3Pd3Si", "space_group": "C2/m", "property": "plasma frequency and Fermi velocity", "method": {"name": "r²SCAN", "program": "The DFT code and BoltzTraP2 26.3.1", "known_error": "In our tests on 28 metals, its plasma frequencies missed the measured ones by 13% in the median and were mostly too high, most of all in the magnets Fe and FeSn, at 1.7 and 2.6 times the measured."}, "notes": ["BoltzTraP2 interpolated the bands from 1573 irreducible k-points. The sums over the Fermi surface are at 300 K, without spin–orbit coupling. The plasma frequency is Drude's, unscreened. All electrons are taken to have one mean free path λ, which isn't calculated. Correlations that make electrons heavier are left out."], "structure": {"cell": {"a": 11.203, "b": 4.166, "c": 15.274, "beta": 108.52}, "sites": [["La", "4i", 0.0213, 0, 0.3858], ["La", "4i", 0.1007, 0, 0.9227], ["La", "4i", 0.2403, 0, 0.2322], ["Pd", "4i", 0.3147, 0, 0.4667], ["Pd", "4i", 0.3791, 0, 0.9255], ["Pd", "4i", 0.4665, 0, 0.7609], ["Si", "4i", 0.255, 0, 0.614]], "relaxed_in": "r²SCAN", "starting_structure": "a calculated one from the Alexandria database"}, "values": {"plasma_frequency_eV": 2.59, "rms_fermi_velocity_1e5_m_per_s": 3.04, "resistivity_times_mean_free_path_1e-16_ohm_m2": 24.4, "lowest_plasma_frequency_eV": 2.01, "highest_plasma_frequency_eV": 2.91, "resistivity_times_mean_free_path_along_best_axis_1e-16_ohm_m2": 18.0, "resistivity_times_mean_free_path_along_worst_axis_1e-16_ohm_m2": 36.5}, "ground_state": {"method": "r²SCAN", "program": "dft", "energy_above_hull_meV_per_atom": 59, "magnetic_order": "none"}, "notes_on_the_results": {"notes": ["The plasma frequency is 2.91 eV along b, 2.77 at 10° from the normal to the ab plane and 2.01 at 10° from a, with a root mean square of 2.59. On their own k-mesh, these sums have 0.67 states per eV and atom at the Fermi level.", "The resistivity times λ is 18.0 × 10⁻¹⁶ Ω m² along b, 25.1 at 11° from the normal to the ab plane and 36.5 at 11° from a, with a harmonic mean of 24.4."]}, "run_times": {"this_property": ["r²SCAN single point with band energies, 8 runs (14 atoms, 144 k-points): from 32 s (bands at 64 k-points) to 3.3 min (bands at 320 k-points) on 16 vCPUs (Intel Xeon), summing to 13 min.", "BoltzTraP2, band interpolation and Boltzmann transport, 4 runs (14 atoms, 9 bands): from 2 s (64 irreducible k-points) to 13 s (1,573 irreducible k-points) on 4 vCPUs, summing to 21 s.", "Together these used 3.4 vCPU-hours."]}}